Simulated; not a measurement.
{"formula": "Hf4CoPd", "space_group": "P4/mcc", "property": "relaxed structure and formation energy", "method": {"name": "r²SCAN", "program": "dft", "known_error": "On magnetic metals in our tests, it missed measured formation enthalpies by 0.08 eV per atom and volumes by 2% on average. Its competing phases and elements may have used any of our builds. Put on one zero, their energies agreed within 0.13 meV per atom in nine of ten, but about one magnetic run in fifty ended in another state."}, "notes": ["A learned potential took the relaxation's first steps, and DFT finished it. No distortion of lower symmetry was looked for, except any that an order of spins or orbitals brings, so the crystal may be unstable against one.", "The values with spin–orbit coupling rest on a further run, with no atom moved and the spins started along c. All the others leave it out.", "The hull is built from a list of measured and predicted phases of these elements, in the same method. Most of those were relaxed by a learned potential and then loosely by DFT, which in a few left the potential's cell as it was.", "In our tests the cohesive energies of 22 transition metals missed by 0.4 eV per atom on average, and a compound carries its elements' errors in proportion.", "The states at the Fermi level are averaged over about 0.1 eV.", "Our list of phases has no other structure of this formula, so none was compared.", "r²SCAN puts the magnetic metals Cr, Fe and Co too low in energy beside many of their compounds, so one that has been made can seem unstable, most of all where that element is among its competing phases. In our tests, the formation energies of CoSb, Co₂P, Zr₂Co, HfCo₂, FeGe, FeSi and Cr₃Si lay about 0.1 to 0.2 eV per atom above measured ones, but those of Pt's alloys with Cr or Fe (CrPt₃, FePt, FePt₃ and Fe₃Pt) lay about as far below."], "caution": "Some of these results are doubtful; see the notes after them.", "structure": {"cell": {"a": 6.419, "c": 5.429}, "sites": [["Hf", "8m", 0.1528, 0.3212, 0], ["Co", "2a", 0, 0, 0.25], ["Pd", "2c", 0.5, 0.5, 0.25]], "relaxed_in": "r²SCAN", "before_relaxation": {"source": "a calculated one from the Alexandria database", "space_group": "P4/mcc", "cell": {"a": 6.453, "c": 5.436}, "sites": [["Hf", "8m", 0.1528, 0.3219, 0], ["Co", "2a", 0, 0, 0.25], ["Pd", "2c", 0.5, 0.5, 0.25]]}}, "values": {"formation_energy_eV_per_atom": -0.338, "energy_above_hull_meV_per_atom": 57, "cohesive_energy_eV_per_atom": 6.05, "band_gap_eV": 0.0, "states_at_fermi_level_per_eV_per_atom": 0.93, "unenhanced_sommerfeld_coefficient_mJ_per_K2_per_mol_of_atoms": 2.2, "density_g_per_cm3": 13.05, "volume_Å3_per_atom": 18.64, "magnetic_order": "antiferromagnetic", "kind_of_order_is_decided_in_this_method": false, "net_moment_μB_per_formula_unit": 0.0, "formation_energy_with_spin_orbit_eV_per_atom": -0.343, "band_gap_with_spin_orbit_eV": 0.0, "states_at_fermi_level_with_spin_orbit_per_eV_per_atom": 0.93, "dimensions_of_bonding": 3, "is_polar": false, "nearest_neighbours_Å": {"Hf–Co": 2.66, "Pd–Pd": 2.71}, "neighbours": {"Hf": "2 Co at 2.66 Å, 2 Pd at 2.85 Å and 11 Hf at 3.02 to 3.56 Å", "Co": "8 Hf at 2.66 Å and 2 Co at 2.71 Å", "Pd": "2 Pd at 2.71 Å and 8 Hf at 2.85 Å"}, "lowest_mixture_of_other_formulas": [{"formula": "Hf2Pd", "space_group": "I4/mmm", "share_of_atoms": 0.5, "formation_energy_eV_per_atom": -0.514, "structure_is_from": "the Materials Project"}, {"formula": "HfCo", "space_group": "Pm-3m", "share_of_atoms": 0.333, "formation_energy_eV_per_atom": -0.412, "structure_is_from": "the Materials Project"}, {"formula": "Hf", "share_of_atoms": 0.167}], "energy_above_that_mixture_meV_per_atom": 57}, "notes_on_the_results": {"notes": ["The formation energy is relative to hcp Hf, ferromagnetic fcc Co (lower in r²SCAN than its usual form) and fcc Pd (ferromagnetic in r²SCAN, unlike the real metal; the moments lower that metal by about 10 meV per Pd atom).", "The magnetic order is undecided, since the lowest states are too close to rank with confidence. DFT often gives a metal weak moments that the real one lacks, so this one's may not be real."]}, "run_times": {"relaxation_and_ground_state": ["The learned potential PET-OMat, first guess at the structure, which DFT may not use (12 atoms): 13 s on 4 vCPUs (AMD EPYC).", "r²SCAN single point, 8 runs (12 atoms): from 34 s (180 k-points, light settings) to 2.0 min (180 k-points, spin-polarised, light settings) on 4 vCPUs (Intel Xeon), summing to 7.7 min.", "r²SCAN single point, 8 runs (24 atoms, spin-polarised): from 41 s (90 k-points, light settings) to 2.3 min (128 k-points, light settings) on 16 vCPUs (Intel Xeon), summing to 11 min.", "r²SCAN relaxation (12 atoms, 160 k-points, 5 steps): 34 s on 16 vCPUs (Intel Xeon).", "r²SCAN single point with band energies (24 atoms, 192 k-points, bands at 78 k-points, spin-polarised): 79 s on 16 vCPUs (AMD EPYC).", "r²SCAN single point with density of states (24 atoms, 54 k-points, 432-point k-mesh for the density of states, spin-polarised): 36 s on 16 vCPUs (AMD EPYC).", "r²SCAN+SOC single point with density of states (24 atoms, 54 k-points, 432-point k-mesh for the density of states): 5.1 min on 16 vCPUs (Intel Xeon).", "Together these used 5.5 vCPU-hours."]}}